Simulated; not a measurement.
{"series": "H₂O splitting across Se–Se in amorphous films", "what_changes": "the film", "about": "These values are gathered from the members' own records, and the series may have further members that aren't given here. A pair of members is compared in the methods that have both. The methods disagree on it if two put it in opposite orders, each by more than any stated margin, and it's otherwise too close to tell if one is within that margin. Signs are counted likewise. A percentage is null where the mean size is within the margin. Agreement between methods doesn't show that they're right.", "quantities": [{"quantity": "the lowest top over the free gas, in eV", "methods_and_checks": ["Plane-wave PAW DFT in VASP 6.6.1, at Γ, in periodic amorphous cells with no surface, which a learned potential quenched or annealed and DFT relaxed. The learned potential PET-MAD searched the bonds, and r²SCAN+rVV10 repeated a few. The other methods are single points at its structures. A molecule H–Y splits across a bond M–X, to give M–Y and X–H. It reacts, with no second one to help it, and energies have no zero-point term. A top is a path's highest saddle, and its barrier counts from the lowest minimum found before it, inside the film. A lowest value is among the few bonds that DFT repeated, and a typical one is a mean over about three near the potential's median. Energies over the free gas include the strain of making room in a cell of fixed volume, which a surface would spare, and which can outweigh the bonds' own energies in a dense film or for a large molecule. At a metal, Y usually ends among several cations, of which M is only one and needn't be the nearest, so a film's different bonds can give much the same products. In a silicate X may have no second Si, so that the reaction there cuts no bridge between two Si. These reactions missed our thin check against measurements: the lowest energies of reaction were about 1.1 eV (530%) too low, the measured ones lay between our lowest and typical ones, and one of three orders was wrong. In small molecules all four functionals put such tops about 0.2 eV (15%) under CCSD(T)'s, so their agreement doesn't bound the error. A typical value is also unsure by about 0.2 eV (11 to 27%), from the choice of bonds. In films with a metal, a harder search moved values by up to 0.4 eV (about half their size), and a large molecule's typical ones by far more."], "members": [{"member": "amorphous As₂Se₃", "r²SCAN+rVV10": 1.15, "r²SCAN": 1.34, "rev-vdW-DF2": 1.08, "PBE0-D3(BJ)": 1.22}, {"member": "amorphous GeSe₂", "r²SCAN+rVV10": 1.27, "r²SCAN": 1.47, "rev-vdW-DF2": 1.31, "PBE0-D3(BJ)": 1.35}], "agreement": {"margin": 0.1, "all methods": {"on_each_member's_sign": {"agree": 2, "disagree": 0}, "on_each_pair's_order": {"agree": 1, "disagree": 0}}, "r²SCAN against r²SCAN+rVV10": {"on_each_member's_sign": {"agree": 2, "disagree": 0}, "on_each_pair's_order": {"agree": 1, "disagree": 0}, "mean_difference": 0.195, "mean_absolute_difference_as_percent_of_the_mean_size": 16.1, "mean_absolute_difference_in_changes_between_members_as_percent_of_their_mean_size": 8.3}, "rev-vdW-DF2 against r²SCAN+rVV10": {"on_each_member's_sign": {"agree": 2, "disagree": 0}, "on_each_pair's_order": {"agree": 1, "disagree": 0}, "mean_difference": -0.015, "mean_absolute_difference_as_percent_of_the_mean_size": 4.5, "mean_absolute_difference_in_changes_between_members_as_percent_of_their_mean_size": 91.7}, "PBE0-D3(BJ) against r²SCAN+rVV10": {"on_each_member's_sign": {"agree": 2, "disagree": 0}, "on_each_pair's_order": {"agree": 1, "disagree": 0}, "mean_difference": 0.075, "mean_absolute_difference_as_percent_of_the_mean_size": 6.2, "mean_absolute_difference_in_changes_between_members_as_percent_of_their_mean_size": 8.3}}}, {"quantity": "the barrier at the bond with the lowest top, in eV", "methods_and_checks": ["Plane-wave PAW DFT in VASP 6.6.1, at Γ, in periodic amorphous cells with no surface, which a learned potential quenched or annealed and DFT relaxed. The learned potential PET-MAD searched the bonds, and r²SCAN+rVV10 repeated a few. The other methods are single points at its structures. A molecule H–Y splits across a bond M–X, to give M–Y and X–H. It reacts, with no second one to help it, and energies have no zero-point term. A top is a path's highest saddle, and its barrier counts from the lowest minimum found before it, inside the film. A lowest value is among the few bonds that DFT repeated, and a typical one is a mean over about three near the potential's median. Energies over the free gas include the strain of making room in a cell of fixed volume, which a surface would spare, and which can outweigh the bonds' own energies in a dense film or for a large molecule. At a metal, Y usually ends among several cations, of which M is only one and needn't be the nearest, so a film's different bonds can give much the same products. In a silicate X may have no second Si, so that the reaction there cuts no bridge between two Si. These reactions missed our thin check against measurements: the lowest energies of reaction were about 1.1 eV (530%) too low, the measured ones lay between our lowest and typical ones, and one of three orders was wrong. In small molecules all four functionals put such tops about 0.2 eV (15%) under CCSD(T)'s, so their agreement doesn't bound the error. A typical value is also unsure by about 0.2 eV (11 to 27%), from the choice of bonds. In films with a metal, a harder search moved values by up to 0.4 eV (about half their size), and a large molecule's typical ones by far more."], "members": [{"member": "amorphous As₂Se₃", "r²SCAN+rVV10": 1.38, "r²SCAN": 1.37, "rev-vdW-DF2": 1.33, "PBE0-D3(BJ)": 1.4}, {"member": "amorphous GeSe₂", "r²SCAN+rVV10": 1.28, "r²SCAN": 1.29, "rev-vdW-DF2": 1.28, "PBE0-D3(BJ)": 1.31}], "agreement": {"margin": 0.1, "all methods": {"on_each_member's_sign": {"agree": 2, "disagree": 0}, "on_each_pair's_order": {"agree": 0, "disagree": 0, "too_close_to_tell": 1}}, "r²SCAN against r²SCAN+rVV10": {"on_each_member's_sign": {"agree": 2, "disagree": 0}, "on_each_pair's_order": {"agree": 0, "disagree": 0, "too_close_to_tell": 1}, "mean_difference": 0.0, "mean_absolute_difference_as_percent_of_the_mean_size": 0.8, "mean_absolute_difference_in_changes_between_members_as_percent_of_their_mean_size": null}, "rev-vdW-DF2 against r²SCAN+rVV10": {"on_each_member's_sign": {"agree": 2, "disagree": 0}, "on_each_pair's_order": {"agree": 0, "disagree": 0, "too_close_to_tell": 1}, "mean_difference": -0.025, "mean_absolute_difference_as_percent_of_the_mean_size": 1.9, "mean_absolute_difference_in_changes_between_members_as_percent_of_their_mean_size": null}, "PBE0-D3(BJ) against r²SCAN+rVV10": {"on_each_member's_sign": {"agree": 2, "disagree": 0}, "on_each_pair's_order": {"agree": 0, "disagree": 0, "too_close_to_tell": 1}, "mean_difference": 0.025, "mean_absolute_difference_as_percent_of_the_mean_size": 1.9, "mean_absolute_difference_in_changes_between_members_as_percent_of_their_mean_size": null}}}, {"quantity": "the lowest energy of reaction, in eV", "methods_and_checks": ["Plane-wave PAW DFT in VASP 6.6.1, at Γ, in periodic amorphous cells with no surface, which a learned potential quenched or annealed and DFT relaxed. The learned potential PET-MAD searched the bonds, and r²SCAN+rVV10 repeated a few. The other methods are single points at its structures. A molecule H–Y splits across a bond M–X, to give M–Y and X–H. It reacts, with no second one to help it, and energies have no zero-point term. A top is a path's highest saddle, and its barrier counts from the lowest minimum found before it, inside the film. A lowest value is among the few bonds that DFT repeated, and a typical one is a mean over about three near the potential's median. Energies over the free gas include the strain of making room in a cell of fixed volume, which a surface would spare, and which can outweigh the bonds' own energies in a dense film or for a large molecule. At a metal, Y usually ends among several cations, of which M is only one and needn't be the nearest, so a film's different bonds can give much the same products. In a silicate X may have no second Si, so that the reaction there cuts no bridge between two Si. These reactions missed our thin check against measurements: the lowest energies of reaction were about 1.1 eV (530%) too low, the measured ones lay between our lowest and typical ones, and one of three orders was wrong. In small molecules all four functionals put such tops about 0.2 eV (15%) under CCSD(T)'s, so their agreement doesn't bound the error. A typical value is also unsure by about 0.2 eV (11 to 27%), from the choice of bonds. In films with a metal, a harder search moved values by up to 0.4 eV (about half their size), and a large molecule's typical ones by far more."], "members": [{"member": "amorphous As₂Se₃", "note": "A rearrangement of the film's own is taken out of it.", "r²SCAN+rVV10": 0.77, "r²SCAN": 0.97, "rev-vdW-DF2": 0.81, "PBE0-D3(BJ)": 0.81}, {"member": "amorphous GeSe₂", "note": "A rearrangement of the film's own is taken out of it. M and X stay bonded.", "r²SCAN+rVV10": 0.78, "r²SCAN": 0.98, "rev-vdW-DF2": 0.78, "PBE0-D3(BJ)": 0.86}], "agreement": {"margin": 0.1, "all methods": {"on_each_member's_sign": {"agree": 2, "disagree": 0}, "on_each_pair's_order": {"agree": 0, "disagree": 0, "too_close_to_tell": 1}}, "r²SCAN against r²SCAN+rVV10": {"on_each_member's_sign": {"agree": 2, "disagree": 0}, "on_each_pair's_order": {"agree": 0, "disagree": 0, "too_close_to_tell": 1}, "mean_difference": 0.2, "mean_absolute_difference_as_percent_of_the_mean_size": 25.8, "mean_absolute_difference_in_changes_between_members_as_percent_of_their_mean_size": null}, "rev-vdW-DF2 against r²SCAN+rVV10": {"on_each_member's_sign": {"agree": 2, "disagree": 0}, "on_each_pair's_order": {"agree": 0, "disagree": 0, "too_close_to_tell": 1}, "mean_difference": 0.02, "mean_absolute_difference_as_percent_of_the_mean_size": 2.6, "mean_absolute_difference_in_changes_between_members_as_percent_of_their_mean_size": null}, "PBE0-D3(BJ) against r²SCAN+rVV10": {"on_each_member's_sign": {"agree": 2, "disagree": 0}, "on_each_pair's_order": {"agree": 0, "disagree": 0, "too_close_to_tell": 1}, "mean_difference": 0.06, "mean_absolute_difference_as_percent_of_the_mean_size": 7.7, "mean_absolute_difference_in_changes_between_members_as_percent_of_their_mean_size": null}}}, {"quantity": "a typical top over the free gas, in eV", "methods_and_checks": ["Plane-wave PAW DFT in VASP 6.6.1, at Γ, in periodic amorphous cells with no surface, which a learned potential quenched or annealed and DFT relaxed. The learned potential PET-MAD searched the bonds, and r²SCAN+rVV10 repeated a few. The other methods are single points at its structures. A molecule H–Y splits across a bond M–X, to give M–Y and X–H. It reacts, with no second one to help it, and energies have no zero-point term. A top is a path's highest saddle, and its barrier counts from the lowest minimum found before it, inside the film. A lowest value is among the few bonds that DFT repeated, and a typical one is a mean over about three near the potential's median. Energies over the free gas include the strain of making room in a cell of fixed volume, which a surface would spare, and which can outweigh the bonds' own energies in a dense film or for a large molecule. At a metal, Y usually ends among several cations, of which M is only one and needn't be the nearest, so a film's different bonds can give much the same products. In a silicate X may have no second Si, so that the reaction there cuts no bridge between two Si. These reactions missed our thin check against measurements: the lowest energies of reaction were about 1.1 eV (530%) too low, the measured ones lay between our lowest and typical ones, and one of three orders was wrong. In small molecules all four functionals put such tops about 0.2 eV (15%) under CCSD(T)'s, so their agreement doesn't bound the error. A typical value is also unsure by about 0.2 eV (11 to 27%), from the choice of bonds. In films with a metal, a harder search moved values by up to 0.4 eV (about half their size), and a large molecule's typical ones by far more."], "members": [{"member": "amorphous As₂Se₃", "note": "It's over 3 bonds. The potential found a path of this reaction's own at only 15 of 32 random bonds.", "r²SCAN+rVV10": 1.66, "r²SCAN": 1.87, "rev-vdW-DF2": 1.49, "PBE0-D3(BJ)": 1.83}, {"member": "amorphous GeSe₂", "note": "It's over 3 bonds. The potential found a path of this reaction's own at only 18 of 30 random bonds. A doubt at one of them: The path's stretches weren't all joined by saddles' own descents, so it may have a further hump.", "r²SCAN+rVV10": 2.09, "r²SCAN": 2.29, "rev-vdW-DF2": 1.78, "PBE0-D3(BJ)": 2.29}], "agreement": {"margin": 0.1, "all methods": {"on_each_member's_sign": {"agree": 2, "disagree": 0}, "on_each_pair's_order": {"agree": 1, "disagree": 0}}, "r²SCAN against r²SCAN+rVV10": {"on_each_member's_sign": {"agree": 2, "disagree": 0}, "on_each_pair's_order": {"agree": 1, "disagree": 0}, "mean_difference": 0.205, "mean_absolute_difference_as_percent_of_the_mean_size": 10.9, "mean_absolute_difference_in_changes_between_members_as_percent_of_their_mean_size": 2.3}, "rev-vdW-DF2 against r²SCAN+rVV10": {"on_each_member's_sign": {"agree": 2, "disagree": 0}, "on_each_pair's_order": {"agree": 1, "disagree": 0}, "mean_difference": -0.24, "mean_absolute_difference_as_percent_of_the_mean_size": 12.8, "mean_absolute_difference_in_changes_between_members_as_percent_of_their_mean_size": 32.6}, "PBE0-D3(BJ) against r²SCAN+rVV10": {"on_each_member's_sign": {"agree": 2, "disagree": 0}, "on_each_pair's_order": {"agree": 1, "disagree": 0}, "mean_difference": 0.185, "mean_absolute_difference_as_percent_of_the_mean_size": 9.9, "mean_absolute_difference_in_changes_between_members_as_percent_of_their_mean_size": 7.0}}}, {"quantity": "a typical barrier, in eV", "methods_and_checks": ["Plane-wave PAW DFT in VASP 6.6.1, at Γ, in periodic amorphous cells with no surface, which a learned potential quenched or annealed and DFT relaxed. The learned potential PET-MAD searched the bonds, and r²SCAN+rVV10 repeated a few. The other methods are single points at its structures. A molecule H–Y splits across a bond M–X, to give M–Y and X–H. It reacts, with no second one to help it, and energies have no zero-point term. A top is a path's highest saddle, and its barrier counts from the lowest minimum found before it, inside the film. A lowest value is among the few bonds that DFT repeated, and a typical one is a mean over about three near the potential's median. Energies over the free gas include the strain of making room in a cell of fixed volume, which a surface would spare, and which can outweigh the bonds' own energies in a dense film or for a large molecule. At a metal, Y usually ends among several cations, of which M is only one and needn't be the nearest, so a film's different bonds can give much the same products. In a silicate X may have no second Si, so that the reaction there cuts no bridge between two Si. These reactions missed our thin check against measurements: the lowest energies of reaction were about 1.1 eV (530%) too low, the measured ones lay between our lowest and typical ones, and one of three orders was wrong. In small molecules all four functionals put such tops about 0.2 eV (15%) under CCSD(T)'s, so their agreement doesn't bound the error. A typical value is also unsure by about 0.2 eV (11 to 27%), from the choice of bonds. In films with a metal, a harder search moved values by up to 0.4 eV (about half their size), and a large molecule's typical ones by far more."], "members": [{"member": "amorphous As₂Se₃", "note": "It's over 3 bonds. The potential found a path of this reaction's own at only 15 of 32 random bonds.", "r²SCAN+rVV10": 2.07, "r²SCAN": 2.09, "rev-vdW-DF2": 1.87, "PBE0-D3(BJ)": 2.22}, {"member": "amorphous GeSe₂", "note": "It's over 3 bonds. The potential found a path of this reaction's own at only 18 of 30 random bonds. A doubt at one of them: The path's stretches weren't all joined by saddles' own descents, so it may have a further hump.", "r²SCAN+rVV10": 2.56, "r²SCAN": 2.59, "rev-vdW-DF2": 2.22, "PBE0-D3(BJ)": 2.71}], "agreement": {"margin": 0.1, "all methods": {"on_each_member's_sign": {"agree": 2, "disagree": 0}, "on_each_pair's_order": {"agree": 1, "disagree": 0}}, "r²SCAN against r²SCAN+rVV10": {"on_each_member's_sign": {"agree": 2, "disagree": 0}, "on_each_pair's_order": {"agree": 1, "disagree": 0}, "mean_difference": 0.025, "mean_absolute_difference_as_percent_of_the_mean_size": 1.1, "mean_absolute_difference_in_changes_between_members_as_percent_of_their_mean_size": 2.0}, "rev-vdW-DF2 against r²SCAN+rVV10": {"on_each_member's_sign": {"agree": 2, "disagree": 0}, "on_each_pair's_order": {"agree": 1, "disagree": 0}, "mean_difference": -0.27, "mean_absolute_difference_as_percent_of_the_mean_size": 11.7, "mean_absolute_difference_in_changes_between_members_as_percent_of_their_mean_size": 28.6}, "PBE0-D3(BJ) against r²SCAN+rVV10": {"on_each_member's_sign": {"agree": 2, "disagree": 0}, "on_each_pair's_order": {"agree": 1, "disagree": 0}, "mean_difference": 0.15, "mean_absolute_difference_as_percent_of_the_mean_size": 6.5, "mean_absolute_difference_in_changes_between_members_as_percent_of_their_mean_size": 0.0}}}, {"quantity": "a typical energy of reaction, in eV", "methods_and_checks": ["Plane-wave PAW DFT in VASP 6.6.1, at Γ, in periodic amorphous cells with no surface, which a learned potential quenched or annealed and DFT relaxed. The learned potential PET-MAD searched the bonds, and r²SCAN+rVV10 repeated a few. The other methods are single points at its structures. A molecule H–Y splits across a bond M–X, to give M–Y and X–H. It reacts, with no second one to help it, and energies have no zero-point term. A top is a path's highest saddle, and its barrier counts from the lowest minimum found before it, inside the film. A lowest value is among the few bonds that DFT repeated, and a typical one is a mean over about three near the potential's median. Energies over the free gas include the strain of making room in a cell of fixed volume, which a surface would spare, and which can outweigh the bonds' own energies in a dense film or for a large molecule. At a metal, Y usually ends among several cations, of which M is only one and needn't be the nearest, so a film's different bonds can give much the same products. In a silicate X may have no second Si, so that the reaction there cuts no bridge between two Si. These reactions missed our thin check against measurements: the lowest energies of reaction were about 1.1 eV (530%) too low, the measured ones lay between our lowest and typical ones, and one of three orders was wrong. In small molecules all four functionals put such tops about 0.2 eV (15%) under CCSD(T)'s, so their agreement doesn't bound the error. A typical value is also unsure by about 0.2 eV (11 to 27%), from the choice of bonds. In films with a metal, a harder search moved values by up to 0.4 eV (about half their size), and a large molecule's typical ones by far more."], "members": [{"member": "amorphous As₂Se₃", "note": "It's over 3 bonds. The potential found a path of this reaction's own at only 15 of 32 random bonds.", "r²SCAN+rVV10": 1.1, "r²SCAN": 1.31, "rev-vdW-DF2": 1.07, "PBE0-D3(BJ)": 1.16}, {"member": "amorphous GeSe₂", "note": "It's over 3 bonds. The potential found a path of this reaction's own at only 18 of 30 random bonds.", "r²SCAN+rVV10": 1.09, "r²SCAN": 1.27, "rev-vdW-DF2": 1.06, "PBE0-D3(BJ)": 1.18}], "agreement": {"margin": 0.1, "all methods": {"on_each_member's_sign": {"agree": 2, "disagree": 0}, "on_each_pair's_order": {"agree": 0, "disagree": 0, "too_close_to_tell": 1}}, "r²SCAN against r²SCAN+rVV10": {"on_each_member's_sign": {"agree": 2, "disagree": 0}, "on_each_pair's_order": {"agree": 0, "disagree": 0, "too_close_to_tell": 1}, "mean_difference": 0.195, "mean_absolute_difference_as_percent_of_the_mean_size": 17.8, "mean_absolute_difference_in_changes_between_members_as_percent_of_their_mean_size": null}, "rev-vdW-DF2 against r²SCAN+rVV10": {"on_each_member's_sign": {"agree": 2, "disagree": 0}, "on_each_pair's_order": {"agree": 0, "disagree": 0, "too_close_to_tell": 1}, "mean_difference": -0.03, "mean_absolute_difference_as_percent_of_the_mean_size": 2.7, "mean_absolute_difference_in_changes_between_members_as_percent_of_their_mean_size": null}, "PBE0-D3(BJ) against r²SCAN+rVV10": {"on_each_member's_sign": {"agree": 2, "disagree": 0}, "on_each_pair's_order": {"agree": 0, "disagree": 0, "too_close_to_tell": 1}, "mean_difference": 0.075, "mean_absolute_difference_as_percent_of_the_mean_size": 6.8, "mean_absolute_difference_in_changes_between_members_as_percent_of_their_mean_size": null}}}]}